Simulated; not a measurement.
{"formula": "La8CoAg2", "space_group": "C2/m", "property": "Bader charges", "method": {"name": "r²SCAN, with Bader's analysis of the density", "program": "our DFT code", "known_error": "In our tests on over 100 crystals, our DFT code's and VASP's mean charges of an element differed by 0.01 e in the median, and by about 0.3 e at most, in perchlorates, where our DFT code's match a calculation with all the electrons."}, "notes": ["Sites are numbered by element in the order of the structure's list, and are given only where an element's atoms differ by 0.05 e or more.", "A Bader charge is not an oxidation state: in a salt it's usually smaller, and in an alloy it also counts how the atoms share the space.", "Our own script averages the atoms' charges, and gives any maximum of the density on a bond between two like atoms of a non-metal or metalloid to those atoms.", "Electrons between the atoms, as in an electride, count as an atom's unless the density has a maximum there.", "The remaining notes are on the crystal's structure and ground state.", "r²SCAN puts the magnetic metals Cr, Fe and Co too low in energy beside many of their compounds, so one that has been made can seem unstable, most of all where that element is among its competing phases.", "r²SCAN can give a metal moments that are too large, or that the real one lacks, and can choose the wrong order."], "values": {"mean_charges_e": {"La": 0.65, "Co": -1.78, "Ag": -1.72}, "charges_of_unlike_sites_e": {"La1": 0.5, "La2": 0.84, "La3": 0.62, "La4": 0.65}, "mean_basin_volumes_Å3": {"La": 29.9, "Co": 29.7, "Ag": 33.8}}, "structure": {"cell": {"a": 19.392, "b": 5.356, "c": 7.068, "beta": 113.38}, "sites": [["La", "4i", 0.0871, 0, 0.7213], ["La", "4i", 0.1643, 0, 0.3236], ["La", "4i", 0.2976, 0, 0.9156], ["La", "4i", 0.4808, 0, 0.7621], ["Co", "2a", 0, 0, 0], ["Ag", "4i", 0.33, 0, 0.3866]], "relaxed_in": "r²SCAN", "starting_structure": "a calculated one from the Alexandria database"}, "ground_state": {"method": "r²SCAN", "program": "our DFT code", "energy_above_hull_meV_per_atom": 37, "magnetic_order": "antiferromagnetic"}, "run_times": {"this_property": ["Our DFT code, r²SCAN single point with Bader charges (22 atoms, 168 k-points, spin-polarised): 9.8 min on 16 vCPUs (Intel Xeon)."]}}